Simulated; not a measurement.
{"formula": "Eu3Y(PO4)4", "space_group": "Cm", "property": "magnetic ground state among collinear orders", "method": {"name": "r²SCAN", "program": "dft", "known_error": "On compounds whose moments are Eu's in our tests, it told rightly whether a magnet has a net moment or is an antiferromagnet in 40 of 65, gave a net moment to 25 of the 51 antiferromagnets, and gave moments to all 6 that have no magnetic order. Its competing phases and elements may have used any of our builds. Put on one zero, their energies agreed within 0.13 meV per atom in nine of ten, but about one magnetic run in fifty ended in another state."}, "notes": ["The moments are spins alone, and a site's is that within a sphere whose radius is about 0.4 of its atom's shortest bond.", "A label such as Eu1 counts that element's sites, in the structure's order.", "r²SCAN puts Eu's filled 4f levels too high, which narrows the gap of a compound of divalent Eu or closes it, and its volume can be 5% too small. It also binds trivalent Eu too weakly, by about 0.6 eV for each Eu atom beyond its usual error, in our test against measurement.", "Beside the open 4f shell of trivalent Ce, Eu or Yb, the gap in r²SCAN usually opens at the 4f levels, and was 4 to 8 times too narrow in our tests on five oxides."], "caution": "Some of these results are doubtful; see the notes after them.", "values": {"magnetic_order": "ferromagnetic", "kind_of_order_is_decided_in_this_method": false, "net_moment_μB_per_formula_unit": 18.0, "magnetisation_T": 0.7, "site_moments_μB": {"Eu1": 5.95, "Eu2": 5.97, "Eu3": 5.96, "O1": -0.04, "O3": -0.04, "O10": -0.04}, "list_of_orders": [{"order": "parallel spins", "energy_meV_per_magnetic_atom": 0}, {"order": "spins opposed in none of the Eu2–Eu3 pairs at 3.82 Å, none of the Eu1–Eu2 pairs at 3.83 Å and all at 5.75 Å", "energy_meV_per_magnetic_atom": 0.7}, {"order": "spins opposed in 1/3 of the Eu2–Eu3 pairs at 3.82 Å, none of the Eu1–Eu2 pairs at 3.83 Å and none at 5.75 Å", "energy_meV_per_magnetic_atom": 2.3}, {"order": "spins opposed in all of the Eu2–Eu3 pairs at 3.82 Å, none of the Eu1–Eu2 pairs at 3.83 Å and none at 5.75 Å", "energy_meV_per_magnetic_atom": 5.2}]}, "structure": {"cell": {"a": 9.292, "b": 7.007, "c": 9.293, "beta": 97.88}, "sites": [["Eu", "2a", 0, 0, 0], ["Eu", "2a", 0.1246, 0, 0.6234], ["Eu", "2a", 0.5, 0, 0.498], ["Y", "2a", 0.6235, 0, 0.1226], ["P", "2a", 0.2501, 0, 0.2455], ["P", "2a", 0.3756, 0, 0.8744], ["P", "2a", 0.7476, 0, 0.7503], ["P", "2a", 0.8716, 0, 0.3709], ["O", "2a", 0.2106, 0, 0.8813], ["O", "2a", 0.2401, 0, 0.4093], ["O", "2a", 0.3822, 0, 0.7093], ["O", "2a", 0.4142, 0, 0.2353], ["O", "2a", 0.7062, 0, 0.3769], ["O", "2a", 0.7376, 0, 0.9143], ["O", "2a", 0.8781, 0, 0.2057], ["O", "2a", 0.9114, 0, 0.7405], ["O", "4b", 0.1709, 0.1734, 0.1674], ["O", "4b", 0.1692, 0.3277, 0.6709], ["O", "4b", 0.449, 0.327, 0.4485], ["O", "4b", 0.4542, 0.1718, 0.9527]], "relaxed_in": "r²SCAN", "starting_structure": "a guess, made by putting other elements into another crystal's structure, and relaxing or resizing it with learned potentials"}, "ground_state": {"method": "r²SCAN", "program": "dft", "energy_above_hull_meV_per_atom": 5}, "notes_on_the_results": {"notes": ["By their coarse meshes of k-points, the list's energies can be several meV off.", "Its Eu has a moment of about 6 μB, which marks it as trivalent, or nearly so. The real trivalent ion has no moment in its ground state, since its orbital moment, which is left out here, cancels its spin. r²SCAN also puts its one empty majority-spin 4f level at or just above the Fermi level, which closes any real gap or makes it far too narrow.", "The magnetic order is undecided, since the lowest states are too close to rank with confidence. One of them has opposed spins and no net moment, and the values are for another.", "This is the lowest state found from 24 collinear starts. The list's distances and energies, per Eu, are from rougher runs with fewer k-points, on the structure relaxed from parallel spins. With the two compared states relaxed and with the full k-points, the best other state lies 0.7 meV per Eu higher. The list leaves out further states, from +2.4 up."]}}